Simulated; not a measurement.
{"formula": "ScMgPd2Ga2", "space_group": "P-3m1", "property": "surface energy and work function", "of": {"face": "(1 0 -1 0)", "termination": "PdGa, with ScMg at 1.26 Å beneath it as cut"}, "method": {"name": "r²SCAN on a slab", "program": "dft", "known_error": "In our r²SCAN tests, work functions were 0.2 eV too low on average and up to 0.7 (37 faces of 16 crystals), and five elements' mean surface energies within 21% of measurement; compounds' are untested."}, "notes": ["The surface stress is rough: in our test on one face of a metal, it went from 0.8 to 1.9 N/m with the mesh and the thickness.", "The slab is bare and stoichiometric. A learned potential (PET-OMat) chose its cut and starting positions, from which r²SCAN relaxed it, with its middle held. A reconstruction may have been missed, and no other thickness was tried."], "structure": {"cell": {"a": 4.376, "c": 6.055}, "sites": [["Sc", "1a", 0, 0, 0], ["Mg", "1b", 0, 0, 0.5], ["Pd", "2d", "1/3", "2/3", 0.2623], ["Ga", "2d", "1/3", "2/3", 0.7453]], "relaxed_in": "r²SCAN", "starting_structure": "a calculated one from the Alexandria database", "slab": {"atoms": 24, "thickness_A": 15.2, "surface_cell": {"a": 4.38, "b": 6.05, "gamma": 90.0}}}, "values": {"surface_energy_J_per_m2": 1.63, "work_function_eV": 4.46, "tensile_surface_stress_averaged_over_directions_N_per_m": 0.6, "outer_atoms_move_out_from_slab_middle_A": {"Ga": -0.03, "Pd": -0.12}}, "ground_state": {"method": "r²SCAN", "program": "dft", "energy_above_hull_meV_per_atom": 48, "magnetic_order": "none"}, "notes_on_the_results": {"notes": ["The cut breaks 15.1 Pd–Ga (2.53 Å), 7.5 Mg–Ga (2.93 Å), 7.5 Mg–Pd (2.91 Å), 7.5 Sc–Ga (2.96 Å) and 7.5 Sc–Pd (2.98 Å) bonds per nm², for the two new faces together.", "Another cut of this face gives 1.5 J/m², as the mean of its two sides.", "Another cut of this face gives 1.54 J/m², as the mean of its two sides."]}, "run_times": {"this_property": ["The learned potential PET-OMat, first guess at the structure, which DFT may not use (6 atoms): 11 s on 4 vCPUs (AMD EPYC).", "The learned potential PET-OMat, screening and relaxations of candidate slabs, 3 runs (at most 112 atoms): from 53 s (1 face) to 3.5 min (13 faces) on 16 vCPUs, summing to 5.7 min.", "r²SCAN relaxation in a fixed cell, 7 runs (cell with vacuum): from 35 s (18 atoms, 81 k-points, 5 steps) to 2.6 min (60 atoms, 27 k-points, 5 steps) on 16 vCPUs (Intel Xeon), summing to 11 min.", "r²SCAN single point, 10 runs: from 20 s (18 atoms, 169 k-points, cell with vacuum) to 4.0 min (48 atoms, 63 k-points, cell with vacuum) on 16 vCPUs, summing to 13 min.", "r²SCAN single point, 3 runs (6 atoms): from 26 s (1,859 k-points) to 2.0 min (2,184 k-points) on 4 vCPUs (Intel Xeon), summing to 4.4 min.", "Together these used 8.2 vCPU-hours.", "These runs were for 7 cuts of its faces together."]}}